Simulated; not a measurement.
{"formula": "Li4Ni2OF7", "space_group": "Cm", "property": "band gap", "method": {"name": "HSE06, without phonons or spin–orbit coupling", "program": "dft", "known_error": "In our tests on 44 magnetic insulators of 3d metals, HSE06 missed the measured gap, mostly an edge of absorption, by 0.7 eV on average, and was usually too wide."}, "notes": ["Whether the gap is direct is judged in the zone of the magnetic cell, which is twice as large as the crystal's primitive cell and folds its bands.", "Excitations within a partly filled d shell can absorb light far below this gap.", "The remaining notes are on the crystal's structure and ground state.", "r²SCAN+U can choose the wrong magnetic order, or give one to a crystal that really has none."], "values": {"band_gap_eV": 2.97, "gap_type": "indirect, but nearly direct", "least_direct_gap_eV": 2.99, "sizes_of_the_largest_moments_within_atomic_spheres_μB": {"Ni": 1.79, "O": 0.76}}, "structure": {"cell": {"a": 10.13, "b": 5.892, "c": 5.771, "beta": 124.35}, "sites": [["Li", "2a", 0, 0, 0], ["Li", "2a", 0.024, 0, 0.5278], ["Li", "2a", 0.3914, 0, 0.1294], ["Li", "2a", 0.6148, 0, 0.8468], ["Ni", "4b", 0.2546, 0.2571, 0.4848], ["O", "2a", 0.7358, 0, 0.2546], ["F", "2a", 0.2497, 0, 0.2486], ["F", "2a", 0.2568, 0, 0.7247], ["F", "2a", 0.7599, 0, 0.7423], ["F", "4b", 0.0161, 0.2309, 0.2676], ["F", "4b", 0.4914, 0.2669, 0.7333]], "relaxed_in": "r²SCAN+U (U = 2.4 eV on Ni)", "starting_structure": "a calculated one from the Alexandria database"}, "ground_state": {"method": "r²SCAN+U", "program": "dft", "energy_above_hull_meV_per_atom": 81, "band_gap_eV": 1.39, "magnetic_order": "antiferromagnetic"}, "run_times": {"this_property": ["HSE06 single point with band energies (28 atoms, 24 k-points, bands at 4 k-points, spin-polarised): 82 s on 16 vCPUs (Intel Xeon)."]}}